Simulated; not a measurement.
{"title": "Bi dissolved in Zr", "series": ["Bi in elemental metals, on the host's site", "Guests in Zr, on the host's site"], "method": "Plane-wave PAW DFT in our DFT code, in a neutral periodic cell of the ideal crystal, of fixed size, at 0 K, with no zero-point energy or spin–orbit coupling. The learned potential PET-MAD-S 1.6 proposed starting structures, and gives none of the values. r²SCAN relaxed them with quicker settings: a 2×2×2 k-mesh, a smearing of 0.2 eV, coarser grids, larger cores for a host's late metals, and plane waves that fade out around 390 eV. r²SCAN's energies are single points at those structures, on a 5×5×4 mesh (interpolated from a coarser one) with that cutoff at 390 eV and a search for lower electronic and magnetic states, and are extrapolated from a smearing of 0.1 eV to none. PBEsol, RPBE and optB86b-vdW gave single points on the coarse mesh, with spin only where r²SCAN has moments and with those structures stretched to each one's own lattice, and take r²SCAN's correction for the mesh.", "definitions": "A solution energy is that of putting one guest atom in the crystal, and is positive where that costs energy. The guest comes from rhombohedral Bi. A removed host atom joins the host. A relaxation volume is by how much the defect would swell the crystal at a fixed shape (which the bulk modulus also assumes), from the cell's pressure. The strain energy is roughly what that swelling would take off the solution energy, and hasn't been taken off. A route's highest saddle includes the making of any vacancy, and so is its activation energy in equilibrium, along its easiest direction. Routes and sites that aren't listed aren't compared, and may be lower.", "known_errors": "These solution energies haven't been checked against measurements. In metals, solutes' activation energies by vacancies were on average 6% off the measured ones, and their differences 74%. That misses our mark for the differences. In tests, a final mesh 1.6 times as dense moved 9 solution energies by 0.03 eV on average (0.9% of their size, and 0.06 eV at most). Cells of twice the size moved 15 solution energies by 0.05 eV on average (1.4% of their size, and 0.19 eV at most). VASP in our DFT code's place moved 9 solution energies by 0.01 eV on average (0.3% of their size, and 0.03 eV at most).", "host": {"name": "Zr", "structure": "hexagonal close-packed", "space_group": "P6_3/mmc (194)", "r²SCAN lattice constants, Å": [3.245, 3.245, 5.155], "r²SCAN bulk modulus, GPa": 95, "supercell": "96 sites, at least 12.98 Å from their images"}, "sites": {"on the Zr site": {"solution energy, eV": {"r²SCAN": -0.73, "PBEsol": -0.82, "RPBE": -0.5, "optB86b-vdW": -0.7}, "agreement": "r²SCAN, PBEsol, RPBE and optB86b-vdW put it from -0.82 to -0.50 eV, a spread of 44% of r²SCAN's value.", "in r²SCAN": {"guest's nearest atoms' distances, Å": {"Zr": [3.19, 3.2, 3.2, 3.2, 3.2, 3.2, 3.23, 3.23, 3.23, 3.23, 3.23, 3.24]}, "guest's moment, μB": 0.0, "relaxation volume, Å³": -0.9, "those distances in the perfect crystal, Å": {"Zr": [3.19, 3.19, 3.19, 3.19, 3.19, 3.19, 3.24, 3.24, 3.24, 3.24, 3.24, 3.24]}, "guest's distance from the site, Å": 0.0, "largest move of a host atom, Å": 0.06, "strain energy of the fixed cell, eV": 0.0, "atoms around the guest (x y z from it, Å)": "Zr 0.01 1.86 -2.59; Zr -1.61 -0.94 2.59; Zr 0.00 1.87 2.59; Zr -1.62 -0.93 -2.59; Zr 1.62 -0.95 -2.59; Zr 1.63 -0.93 2.59; Zr 1.64 2.78 0.00; Zr -3.23 0.03 0.00; Zr -1.59 -2.82 0.00; Zr -1.64 2.78 0.00; Zr 1.59 -2.82 0.00; Zr 3.24 0.03 0.00"}}}, "compared": {"each route's highest saddle over the guest on its lowest site, eV": {"by vacancies": {"r²SCAN": 2.76, "PBEsol": 2.69, "RPBE": 2.49, "optB86b-vdW": 2.62}}}, "run_times": ["r²SCAN relaxation of the perfect supercell, in our DFT code (96 atoms): 91 s on 16 vCPUs (AMD EPYC).", "r²SCAN single points at the full cutoff, on the fine mesh with a search for lower electronic states, and on the coarse mesh, in our DFT code (96 atoms): 557 s on 16 vCPUs (AMD EPYC).", "single points in PBEsol, RPBE, optB86b-vdW, in our DFT code (96 atoms): 147 s on 8 vCPUs (AMD EPYC).", "relaxations of a reference crystal or molecule in each functional, in our DFT code, 4 runs (2 to 6 atoms): 6 to 50 s each on 8 vCPUs (AMD EPYC, Intel Xeon 6975P-C).", "a search for single sites' forms with the learned potential PET-MAD-S 1.6, which only proposes structures (96 atoms): 52 s on 4 vCPUs (Intel Xeon).", "r²SCAN relaxations of one site, in our DFT code (96 atoms): 187 s on 8 vCPUs (AMD EPYC 9755).", "r²SCAN single points at the full cutoff, on the fine mesh with a search for lower electronic states, and on the coarse mesh, in our DFT code (96 atoms): 38 s on one H100.", "single points in PBEsol, RPBE, optB86b-vdW, in our DFT code (96 atoms): 14 s on one H100."]}